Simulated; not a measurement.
{"series": "Pt through openings in monolayer 1H-TaS₂", "what_changes": "the opening", "about": "These values are gathered from the members' own records, and the series may have further members that aren't given here. A pair of members is compared in the methods that have both. The methods disagree on it if two put it in opposite orders, each by more than any stated margin, and it's otherwise too close to tell if one is within that margin. Signs are counted likewise. A percentage is null where the mean size is within the margin. Agreement between methods doesn't show that they're right.", "quantities": [{"quantity": "the barrier for one neutral atom to pass through, from where it lands on the upper face (0 where it falls into the opening; a low one can hide a deep trap, as it leaves out the energy to get away), in eV", "methods_and_checks": ["Plane-wave PAW DFT in our DFT code, on a neutral, free-standing sheet. r²SCAN+rVV10 (in TaS₂ and NbS₂, rev-vdW-DF2) relaxed the minima and paths, which the learned potential PET-MAD-S 1.6 proposed, and the other functionals are single points at its structures. The barriers are unchecked, as we found no measured one for a metal's passage through a known opening. Against related measurements, mostly on supported sheets or bulk crystals, r²SCAN+rVV10 missed two of our marks. Taking a top under the free atom's energy plus 0.3 eV as passable, it gave 4 of 5 reported outcomes (3 of them inferred with DFT's help), but not the only one that was blocked, Au at bilayer silica. For K on graphene it gave a binding 46% (0.46 eV) stronger, and a height just over 7% lower, than those on graphite, against marks of 25% and 7%. It met our marks on 6 bond lengths in graphene's holes (1.2% off on average; 4 are EXAFS fits of N-doped carbon powders) and on adatoms' sites and magnetism (5 of 6 right, but not Co's site). The search can miss a lower path or minimum. A second one, with other random starts and twice the effort, moved 5 of 58 random cases' barriers by over 0.1 eV: one down by 0.4 eV (53%), and four up by 8 to 14%. Another learned potential led DFT to a barrier over 0.1 eV lower in 2 of 27 (by 4 to 5%), and to such a deeper minimum in 1 of 28 (by 7% of its binding). Cells about twice as large moved 10 barriers by 0.05 eV on average (1.5% of their mean, but 45% of the smallest), and their binding energies by up to 7%, though the cases that depend most on the k-mesh weren't among them. In 4 cases VASP, on the same structures, differed by up to 0.02 eV in the barrier (at most 8%) and up to 0.13 eV in the binding energy (29% of that one)."], "members": [{"member": "O in place of one S of the upper face", "rev-vdW-DF2": 2.04, "r²SCAN+rVV10": 2.11, "RPBE": 2.07}, {"member": "no defect", "rev-vdW-DF2": 2.31, "r²SCAN+rVV10": 2.45, "RPBE": 2.49}, {"member": "one S vacancy in the upper face", "note": "On the way from below the atom meets a trap, out of which it has to climb about 3.0 eV in rev-vdW-DF2, more than the barrier from that side.", "rev-vdW-DF2": 2.92, "r²SCAN+rVV10": 3.07, "RPBE": 2.87}, {"member": "one Ta vacancy", "note": "A trap lies on the path, out of which the atom has to climb about 0.3 eV in rev-vdW-DF2, more than the barrier from above. In rev-vdW-DF2 the opening holds the atom 4.9 eV more tightly than the perfect sheet does, so getting away costs more than passing.", "rev-vdW-DF2": 0.08, "r²SCAN+rVV10": 0.09, "RPBE": 0.1}, {"member": "two S vacancies, one in each face and as close as they can be", "note": "In rev-vdW-DF2 the opening holds the atom 3.1 eV more tightly than the perfect sheet does, so getting away costs more than passing.", "rev-vdW-DF2": 1.07, "r²SCAN+rVV10": 1.02, "RPBE": 1.25}], "agreement": {"margin": 0.1, "all methods": {"on_each_member's_sign": {"agree": 4, "disagree": 0, "too_close_to_tell": 1}, "on_each_pair's_order": {"agree": 10, "disagree": 0}}, "r²SCAN+rVV10 against rev-vdW-DF2": {"on_each_member's_sign": {"agree": 4, "disagree": 0, "too_close_to_tell": 1}, "on_each_pair's_order": {"agree": 10, "disagree": 0}, "mean_difference": 0.064, "mean_absolute_difference_as_percent_of_the_mean_size": 5.0, "mean_absolute_difference_in_changes_between_members_as_percent_of_their_mean_size": 7.7}, "RPBE against rev-vdW-DF2": {"on_each_member's_sign": {"agree": 4, "disagree": 0, "too_close_to_tell": 1}, "on_each_pair's_order": {"agree": 10, "disagree": 0}, "mean_difference": 0.072, "mean_absolute_difference_as_percent_of_the_mean_size": 5.5, "mean_absolute_difference_in_changes_between_members_as_percent_of_their_mean_size": 9.0}}}, {"quantity": "the atom's binding energy in the deepest minimum that was found at the opening with the sheet's atoms in their places, from the free atom (positive where it binds), in eV", "methods_and_checks": ["Plane-wave PAW DFT in our DFT code, on a neutral, free-standing sheet. r²SCAN+rVV10 (in TaS₂ and NbS₂, rev-vdW-DF2) relaxed the minima and paths, which the learned potential PET-MAD-S 1.6 proposed, and the other functionals are single points at its structures. The barriers are unchecked, as we found no measured one for a metal's passage through a known opening. Against related measurements, mostly on supported sheets or bulk crystals, r²SCAN+rVV10 missed two of our marks. Taking a top under the free atom's energy plus 0.3 eV as passable, it gave 4 of 5 reported outcomes (3 of them inferred with DFT's help), but not the only one that was blocked, Au at bilayer silica. For K on graphene it gave a binding 46% (0.46 eV) stronger, and a height just over 7% lower, than those on graphite, against marks of 25% and 7%. It met our marks on 6 bond lengths in graphene's holes (1.2% off on average; 4 are EXAFS fits of N-doped carbon powders) and on adatoms' sites and magnetism (5 of 6 right, but not Co's site). The search can miss a lower path or minimum. A second one, with other random starts and twice the effort, moved 5 of 58 random cases' barriers by over 0.1 eV: one down by 0.4 eV (53%), and four up by 8 to 14%. Another learned potential led DFT to a barrier over 0.1 eV lower in 2 of 27 (by 4 to 5%), and to such a deeper minimum in 1 of 28 (by 7% of its binding). Cells about twice as large moved 10 barriers by 0.05 eV on average (1.5% of their mean, but 45% of the smallest), and their binding energies by up to 7%, though the cases that depend most on the k-mesh weren't among them. In 4 cases VASP, on the same structures, differed by up to 0.02 eV in the barrier (at most 8%) and up to 0.13 eV in the binding energy (29% of that one)."], "members": [{"member": "O in place of one S of the upper face", "rev-vdW-DF2": 4.63, "r²SCAN+rVV10": 4.66, "RPBE": 3.51}, {"member": "no defect", "rev-vdW-DF2": 4.17, "r²SCAN+rVV10": 3.95, "RPBE": 2.99}, {"member": "one S vacancy in the upper face", "rev-vdW-DF2": 6.07, "r²SCAN+rVV10": 6.17, "RPBE": 4.97}, {"member": "one Ta vacancy", "rev-vdW-DF2": 8.9, "r²SCAN+rVV10": 9.17, "RPBE": 7.78}, {"member": "two S vacancies, one in each face and as close as they can be", "rev-vdW-DF2": 7.15, "r²SCAN+rVV10": 7.37, "RPBE": 5.94}], "agreement": {"margin": 0.1, "all methods": {"on_each_member's_sign": {"agree": 5, "disagree": 0}, "on_each_pair's_order": {"agree": 10, "disagree": 0}}, "r²SCAN+rVV10 against rev-vdW-DF2": {"on_each_member's_sign": {"agree": 5, "disagree": 0}, "on_each_pair's_order": {"agree": 10, "disagree": 0}, "mean_difference": 0.08, "mean_absolute_difference_as_percent_of_the_mean_size": 2.7, "mean_absolute_difference_in_changes_between_members_as_percent_of_their_mean_size": 9.8}, "RPBE against rev-vdW-DF2": {"on_each_member's_sign": {"agree": 5, "disagree": 0}, "on_each_pair's_order": {"agree": 10, "disagree": 0}, "mean_difference": -1.15, "mean_absolute_difference_as_percent_of_the_mean_size": 18.5, "mean_absolute_difference_in_changes_between_members_as_percent_of_their_mean_size": 2.3}}}]}